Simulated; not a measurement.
{"material": "bilayer Bi₂Te₂S", "family": "van der Waals bilayers", "design": {"layer": "Bi2Te2S"}, "joint": "bilayer Bi₂Te₂S", "method": "Two layers in vacuum, at 0 K, with their atoms and lattice relaxed in r²SCAN+rVV10 (PAW, 500 eV, and 700 eV for the lattice). They are also pressed up to 1.2 Å closer and relaxed again, and the lower minimum is kept. Stiffnesses are those between the layers' centres of mass, with each plane of atoms free to move as a whole, and that for shear is the mean of two directions. The parted layers keep the joint's lattice. Where a crystal has two unlike gaps that alternate, only one is calculated. Band gaps are found on a k-mesh, where any spin–orbit shift is r²SCAN's, and any shift to HSE06 is interpolated from a mesh that may be coarser. Energies and forces have no spin–orbit coupling or dipole correction. No other stacking, magnetic order or charge-density wave is sought.", "check_against_measurements": {"summary": "Against the shear modes of few-layer graphene, hBN and 18 stacks of chalcogenides, measured by Raman scattering or pump and probe, the mean shear stiffness was 38% off in a change between two of them, and it met the check's bar only without Bi₂Te₃ (Zhao et al., 2014), which had been set aside beforehand. It was too low in every case, and by 26 to 62% in the tellurides, among them MnBi₂Te₄ (Bartram et al., 2022), the only magnet or ternary, and one crystal's softer direction was threefold off (Froehlicher et al., 2017). Against breathing modes the normal stiffness was too low in 17 of 20 crystals, and most of its error is from Bi₂Te₃ and MnBi₂Te₄, whose measurements others contradict. The gap was 0.15 Å wider on average than 26 bulk crystals' (Crystallography Open Database), or 0.08 Å without the four whose outermost atoms are pnictogens. The work of separation missed its bar, and at 0.19 J/m² off in a change did no better than predicting none.", "properties": {"shear stiffness": {"bar": "met", "least_change_taken_as_resolved": "40%"}, "normal stiffness": {"bar": "missed, with an error in a change of 76% on all 20 crystals, against a bar of 28%, and 104% for predicting no change", "least_change_taken_as_resolved": "80%"}, "gap between the layers": {"bar": "missed, with an error in a change of 0.33 Å, against a bar of 0.15, and 0.64 for predicting no change", "least_change_taken_as_resolved": "0.35 Å"}}, "failed": {"work of separation": "an error in a change of 0.19 J/m², against a bar of 0.10 and 0.19 for predicting no change"}}, "start": "The layers began as they lie in a measured crystal (the Crystallography Open Database's entry 9012420; Lange, Naturwissenschaften 27, 133, 1939). Their gap began at 2.72 Å. Once relaxed, they were pressed 1.2 Å closer and relaxed again, which led to the same energy, within 0.002 J/m².", "spins": "The calculation has no spin polarisation.", "k_mesh": [15, 15], "values": {"normal_stiffness_GPa_per_nm": 34.7, "breathing_mode_per_cm": 16.1, "breathing_mode_share_of_rigid_motion": 0.99, "shear_stiffness_GPa_per_nm": 14.2, "shear_modes_per_cm": [10.3, 10.3], "gap_between_outermost_nuclei_angstrom": 3.158, "nearest_atoms": "Te–Te", "nearest_distance_angstrom": 4.0, "work_of_separation_J_per_m2": 0.289, "rigid_pull_angstrom_and_J_per_m2": [[-0.364, 0.0337], [-0.184, 0.0075], [-0.004, 0.0], [0.176, 0.0052], [0.356, 0.0187], [0.536, 0.0371], [0.716, 0.0578], [0.896, 0.0792], [1.076, 0.1002]], "one_layer_as_it_lies_in_the_joint": {"method": "HSE06 plus r²SCAN's spin–orbit shift", "band_gap_eV": 0.73}, "bilayer": {"method": "HSE06 plus r²SCAN's spin–orbit shift", "band_gap_eV": 0.36}}, "structure_before_relaxing": {"lattice_angstrom": [[4.317, 0.0, 0.0], [-2.1585, 3.7386, 0.0], [0.0, 0.0, 32.4]], "symbols": ["Bi", "Te", "S", "Bi", "Te", "Bi", "Te", "S", "Bi", "Te"], "positions_angstrom": [[0.0, 0.0, 12.959], [0.0, 2.492, 14.839], [2.159, 1.246, 11.198], [0.0, 2.492, 9.437], [0.0, 0.0, 7.556], [2.159, 1.246, 22.963], [0.0, 0.0, 24.844], [0.0, 2.492, 21.202], [0.0, 0.0, 19.441], [2.159, 1.246, 17.561]], "layer": [0, 0, 0, 0, 0, 1, 1, 1, 1, 1]}, "structure": {"lattice_angstrom": [[4.2494, 0.0, 0.0], [-2.1247, 3.6801, 0.0], [0.0, 0.0, 32.4]], "symbols": ["Bi", "Te", "S", "Bi", "Te", "Bi", "Te", "S", "Bi", "Te"], "positions_angstrom": [[0.0, 0.0, 12.845], [0.0, 2.453, 14.623], [2.125, 1.227, 11.108], [0.0, 2.453, 9.368], [0.0, 0.0, 7.597], [2.125, 1.227, 23.036], [0.0, 0.0, 24.807], [0.0, 2.453, 21.296], [0.0, 0.0, 19.559], [2.125, 1.227, 17.781]], "layer": [0, 0, 0, 0, 0, 1, 1, 1, 1, 1]}, "run_times": ["r²SCAN+rVV10 relaxation of the lattice in the DFT code, 2 runs (10 atoms): 127 to 199 s each on 16 vCPUs (Intel Xeon).", "r²SCAN+rVV10 relaxation (10 atoms): 6 s on 16 vCPUs (AMD EPYC).", "r²SCAN+rVV10 relaxation, 2 runs (5 atoms): 72 to 75 s each on 4 vCPUs (Intel Xeon).", "r²SCAN+rVV10 single points, 6 runs (10 atoms): 59 to 476 s each on 16 vCPUs (AMD EPYC, Intel Xeon).", "r²SCAN+rVV10 band edges, 4 runs (5 to 10 atoms): 5 to 12 s each on 16 vCPUs (AMD EPYC, Intel Xeon).", "r²SCAN spin–orbit band edges, 2 runs (5 to 10 atoms): 59 to 108 s each on 16 vCPUs (Intel Xeon).", "HSE06 band edges, 2 runs (5 to 10 atoms): 19 to 72 s each on 16 vCPUs (AMD EPYC, Intel Xeon)."]}